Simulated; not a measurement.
{"formula": "TlFeSe2", "space_group": "C2/m", "property": "dielectric response", "method": {"name": "r²SCAN+rVV10 finite displacements for the vibrations and the Born charges, by forces and Berry phases, and HSE06 perturbation theory for the electronic permittivity, at 0 K, in its magnetic order", "program": "dft", "known_error": "In our tests of this method on magnetic insulators in which HSE06 gave a value, most of them with a U, the electronic permittivity was typically 5% from the measured one (12 crystals, whose mean errors reached 10%), and the static one typically 7% (15, many measured at room temperature, whose mean errors reached 21%)."}, "notes": ["Perturbation theory here doesn't take r²SCAN with spin, so the electronic permittivity is HSE06's, on the same structure.", "The indices and the reflectance, at normal incidence, hold well below the gap and above the vibrations, and the polarisability is by Clausius and Mossotti's relation. A single permittivity is a mean over directions, and the single index and the reflectance follow from the mean electronic permittivity. The principal indices are listed lowest first, and the birefringence is their spread.", "Tensors have x along a and y in the plane of a and b, and a Born tensor is that of the atom at its site's listed position, with a row for each direction of the field. An element's sites are numbered in the structure's order.", "The listed frequencies are harmonic, at Γ and transverse, with each degenerate set given once. Stability away from Γ wasn't calculated.", "The values leave out spin–orbit coupling.", "The remaining notes are on the crystal's structure and ground state.", "r²SCAN's large moments can open a gap in a chalcogenide or pnictide of Fe, Co or Ni that is really a metal, as FeSe is, though a real gap may also be over twice as wide.", "r²SCAN+rVV10 can choose the wrong magnetic order, or give one to a crystal that really has none."], "caution": "Some of these results are doubtful; see the notes after them.", "values": {"static_permittivity": 21.1, "electronic_permittivity": 8.47, "ionic_permittivity": 12.7, "refractive_index": 2.91, "principal_refractive_indices": [2.763, 2.857, 3.099], "birefringence": 0.335, "reflectance_below_the_gap": 0.239, "electronic_polarisability_Å3_per_formula_unit": 17.7, "static_permittivity_tensor": [[21.6, 0, -3.2], [0, 22.1, 0], [-3.2, 0, 19.7]], "electronic_permittivity_tensor": [[7.86, 0, 0.26], [0, 9.6, 0], [0.26, 0, 7.94]], "born_charges_e": [{"site": "Tl", "mean": 2.21, "tensor": [[2.28, 0, -0.12], [0, 2.01, 0], [0.12, 0, 2.36]]}, {"site": "Fe", "mean": 1.35, "tensor": [[0.9, 0, 0.5], [0, 2.11, 0], [-0.04, 0, 1.04]]}, {"site": "Se1", "mean": -1.77, "tensor": [[-2.22, 0, -0.2], [0, -2.04, 0], [-0.36, 0, -1.05]]}, {"site": "Se2", "mean": -1.79, "tensor": [[-0.96, 0, -0.18], [0, -2.08, 0], [0.28, 0, -2.34]]}], "infrared_active_frequencies_cm-1": [39, 40, 56, 98, 99, 164, 246, 290, 294], "permittivity_that_each_adds": [5.34, 3.71, 2.84, 0.04, 0.03, 0.0, 0.44, 0.17, 0.1], "other_optical_frequencies_cm-1": [32, 35, 46, 68, 82, 94, 103, 155, 216, 233, 237, 309], "highest_polar_longitudinal_frequency_cm-1": 300}, "structure": {"cell": {"a": 12.041, "b": 5.539, "c": 7.12, "beta": 119.16}, "sites": [["Tl", "4i", 0.1744, 0, 0.632], ["Fe", "4g", 0, 0.2486, 0], ["Se", "4i", 0.1771, 0, 0.0895], ["Se", "4i", 0.4592, 0, 0.7075]], "relaxed_in": "r²SCAN+rVV10", "starting_structure": "a measured one from the Crystallography Open Database"}, "ground_state": {"method": "r²SCAN+rVV10", "program": "dft", "energy_above_hull_meV_per_atom": 0, "magnetic_order": "antiferromagnetic"}, "notes_on_the_results": {"notes": ["Of the 12.7 that the ions add to the mean permittivity, 5.34 comes from the vibration at 39 cm⁻¹ (kinetic energy 50% Tl, 34% Se and 15% Fe), 3.71 from that at 40 cm⁻¹ (51% Tl, 35% Se and 14% Fe) and 2.84 from that at 56 cm⁻¹ (49% Tl, 37% Se and 14% Fe). The polar vibrations' mean frequency, weighted by what each adds and taken over inverse squares, is 43 cm⁻¹.", "The lowest optical vibration's kinetic energy is 100% Tl, and the highest one's 80% Fe and 20% Se.", "Where the gap without exact exchange is narrow or closed, as it is here, HSE06's electronic permittivity can be far off.", "Whether it has a gap depends on its magnetic state, since it is a metal in at least one other that was tried.", "The structure's symmetry forbids piezoelectricity.", "For comparison, the crystal was relaxed again and calculated wholly in PBEsol, with a U of 3.5 eV on Fe, without dispersion forces. Its volume there is 1.3% smaller. Its gap on the k-mesh is then 0.77 eV. That gives a mean electronic permittivity of 11.98 and a static one of 26.7, with the lowest vibration at 29 cm⁻¹. That relaxation, and any run in PBEsol with phonons or Berry phases, count in this record's times, but not in its values."]}, "run_times": {"this_property": ["r²SCAN+rVV10 finite-difference Γ-point phonons with their ground state, 2 runs (16 atoms, spin-polarised): 5.7 min (64 k-points) and 17 min (240 k-points) on 16 vCPUs (AMD EPYC).", "r²SCAN+rVV10 single point with Berry-phase polarisation, 16 runs (16 atoms, 7×7×7 k-mesh, spin-polarised): 57 s to 7.6 min each on 16 vCPUs, summing to 50 min.", "HSE06 single point (16 atoms, 25 k-points, spin-polarised): 46 s on 16 vCPUs (AMD EPYC).", "HSE06 DFPT permittivity and Born charges with their ground state (16 atoms, 25 k-points, further k-points of its own for the field's response, spin-polarised): 11 min on 32 vCPUs (AMD EPYC).", "PBEsol+U single point (16 atoms, 30 k-points, spin-polarised): 16 s on 4 vCPUs (AMD EPYC).", "PBEsol+U single point (16 atoms, 192 k-points, spin-polarised): 23 s on 16 vCPUs (AMD EPYC).", "PBEsol+U relaxation, 2 runs (16 atoms, spin-polarised): 15 s (98 k-points, 2 steps) and 22 s (48 k-points, 7 steps) on 16 vCPUs (AMD EPYC).", "PBEsol+U single point with band energies, 2 runs (16 atoms, 98 k-points, spin-polarised): 24 s (bands at 40 k-points) and 26 s (bands at 104 k-points) on 16 vCPUs (AMD EPYC).", "PBEsol+U DFPT Γ-point phonons, permittivity and Born charges with their ground state (16 atoms, 64 k-points, further k-points of its own for the field's response, spin-polarised): 3.2 min on 16 vCPUs (AMD EPYC).", "PBEsol+U DFPT Γ-point phonons with their ground state (16 atoms, 240 k-points, spin-polarised): 8.6 min on 16 vCPUs (AMD EPYC).", "Together these used 29 vCPU-hours."]}}